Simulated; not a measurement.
{"formula": "CoPd2Se4", "space_group": "Imma", "property": "Bader charges", "method": {"name": "r²SCAN, with Bader's analysis of the density", "program": "our DFT code", "known_error": "In our tests on over 100 crystals, our DFT code's and VASP's mean charges of an element differed by 0.01 e in the median, and by about 0.3 e at most, in perchlorates, where our DFT code's match a calculation with all the electrons."}, "notes": ["Sites are numbered by element in the order of the structure's list, and are given only where an element's atoms differ by 0.05 e or more.", "A Bader charge is not an oxidation state: in a salt it's usually smaller, and in an alloy it also counts how the atoms share the space.", "Our own script averages the atoms' charges, and gives any maximum of the density on a bond between two like atoms of a non-metal or metalloid to those atoms.", "Electrons between the atoms, as in an electride, count as an atom's unless the density has a maximum there."], "structure": {"cell": {"a": 7.151, "b": 7.417, "c": 10.291}, "sites": [["Co", "4c", 0.25, 0.25, 0.25], ["Pd", "4a", 0, 0, 0], ["Pd", "4e", 0, 0.25, 0.6304], ["Se", "8h", 0, 0.0351, 0.2445], ["Se", "8i", 0.2347, 0.25, 0.0193]], "relaxed_in": "r²SCAN", "starting_structure": "a calculated one from the Alexandria database"}, "values": {"mean_charges_e": {"Co": 0.57, "Pd": 0.2, "Se": -0.24}, "charges_of_unlike_sites_e": {"Pd1": 0.27, "Pd2": 0.13, "Se1": -0.29, "Se2": -0.2}, "mean_basin_volumes_Å3": {"Co": 10.4, "Pd": 18.8, "Se": 22.1}}, "ground_state": {"method": "r²SCAN", "program": "our DFT code", "energy_above_hull_meV_per_atom": 20, "magnetic_order": "none"}, "run_times": {"this_property": ["Our DFT code, r²SCAN single point with Bader charges (14 atoms, 7×7×7 k-mesh): 20 s on 16 vCPUs (Intel Xeon)."]}}